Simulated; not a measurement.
{"formula": "CoNi6Zn3", "space_group": "P2_1/m", "property": "orbital make-up of the electronic states", "method": {"name": "r²SCAN, with Löwdin's projections of the states", "program": "our DFT code", "known_error": "In our tests on 61 crystals, our DFT code and VASP agreed within 0.05 eV on a centre and 1 point on a share nine times in ten, but another choice of orbitals often changes a share by 10 to 60% of itself, and typically moves a centre by 0.1 eV, or by 0.3 for an early metal's d and 0.7 for a metal's p."}, "notes": ["Our DFT code projects the states on free atoms' orbitals, made orthogonal by Löwdin's method, and our own script averages over energy, so counts and shares are approximate.", "A shell's centre is the mean energy of the middle 80% of its filled states, over all its element's atoms, and its marks are the means around their 10% and 90% points. Its count includes its share of the bonds, so a formally empty shell has one too.", "In our tests against measurement (in arXiv:1505.05245 and arXiv:2007.11150), r²SCAN put the d states of Zn and Cd 1.6 to 3.2 eV too high.", "Energies are from the Fermi level, and states are counted down to −12 eV, or −17 for Zn 3d. A shell may have gaps between its marks, so its centre is a mean and needn't be a level. Weight in a distant band can pull a mark far out, and the centre too.", "Densities of states are of both spins, and are converged to about 5%, except beside narrow peaks and in dips. Those at the Fermi level are averaged over about 0.1 eV, so beside a steep edge they take in its tail.", "The rest of the states lies in shells that aren't named, such as most elements' outer s, or in no orbital, as between the atoms. Most metals' empty p shells aren't projected on, so their neighbours' counts and shares take in part of that weight.", "The remaining notes are on the crystal's structure and ground state.", "r²SCAN puts the magnetic metals Cr, Fe and Co too low in energy beside many of their compounds, so one that has been made can seem unstable, most of all where that element is among its competing phases.", "r²SCAN can give a metal moments that are too large, or that the real one lacks, and can choose the wrong order."], "values": {"filled_shells": {"Co 3d": {"electrons_per_atom": 7.7, "centre_eV": -2.76, "lower_mark_eV": -4.6, "upper_mark_eV": -0.6}, "Ni 3d": {"electrons_per_atom": 8.9, "centre_eV": -1.91, "lower_mark_eV": -3.7, "upper_mark_eV": -0.7}, "Zn 3d": {"electrons_per_atom": 10.0, "centre_eV": -7.41, "lower_mark_eV": -7.8, "upper_mark_eV": -6.7}}, "states_at_the_fermi_level_per_eV_per_atom": 0.69, "mean_states_per_eV_per_atom_in_ranges_from_the_fermi_level": {"−1.5 to 0 eV": 1.68, "−0.3 to 0 eV": 0.74, "0 to 0.3 eV": 0.69, "0 to 1.5 eV": 0.52}, "shares_at_the_fermi_level_percent": {"Ni 3d": 66, "Co 3d": 14, "Zn 3d": 1, "the rest": 19}, "states_at_the_fermi_level_per_eV_per_atom_of_its_element": {"Co 3d": 1.0, "Ni 3d": 0.76, "Zn 3d": 0.014}}, "structure": {"cell": {"a": 6.683, "b": 4.086, "c": 8.791, "beta": 111.2}, "sites": [["Co", "2e", 0.1019, 0.25, 0.0667], ["Ni", "2e", 0.1087, 0.25, 0.5716], ["Ni", "2e", 0.3068, 0.25, 0.3654], ["Ni", "2e", 0.502, 0.25, 0.1733], ["Ni", "2e", 0.5077, 0.25, 0.6712], ["Ni", "2e", 0.7089, 0.25, 0.9672], ["Ni", "2e", 0.9016, 0.25, 0.774], ["Zn", "2e", 0.3142, 0.25, 0.8742], ["Zn", "2e", 0.7041, 0.25, 0.4747], ["Zn", "2e", 0.9138, 0.25, 0.2727]], "relaxed_in": "r²SCAN", "starting_structure": "a calculated one from the Alexandria database"}, "ground_state": {"method": "r²SCAN", "program": "our DFT code", "energy_above_hull_meV_per_atom": 60, "magnetic_order": "ferromagnetic"}, "notes_on_the_results": {"notes": ["Within 1.5 eV of the Fermi level the density of states, per eV and atom and averaged over about 0.1 eV, is highest (2.41) at −1.15 eV. Within 1.5 eV of the Fermi level it is lowest (0.32) at the upper end of that range."]}, "run_times": {"this_property": ["Our DFT code, r²SCAN single point with density of states (20 atoms, 270 k-points, 1,408-point k-mesh for the density of states, spin-polarised): 7.8 min on 16 vCPUs (Intel Xeon)."]}}